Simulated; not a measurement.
{"material": "5 layers of WSe₂, stacked as AbA BcB CaC BcB CbC", "series": ["5 layers of WSe₂: the stacking changes"], "method": "Plane-wave PAW DFT in VASP, with static nuclei and a dipole correction, for a free-standing stack. It's relaxed in r²SCAN+rVV10 at 380 eV and 12×12 k-points, and again in each of rev-vdW-DF2, optB86b-vdW and LDA, on that method's own lattice. The lattice is the lone layer's. HSE06-D3(BJ) gives single points on the r²SCAN+rVV10 structures, at 350 eV and 6×6 k-points. Levels are generalised Kohn–Sham ones, on the mesh and the lines of symmetry, or for HSE06 on its mesh and at the main method's edges and valleys. Spin–orbit coupling is left out unless it's named, and starts with spin were tried in r²SCAN+rVV10. Each layer's type of structure is assumed, and it may never have been made in that form. The stacking is chosen, and keeps its threefold symmetry. It needn't be the lowest. The FFT grids are set by hand, so that compared runs share them, and VASP warns wherever one is under its accurate size.", "definitions": "A stacking's letters are its planes' sites from the bottom, with capitals for the anions and a space between layers. Two layers are parallel if the sites run the same way from the first plane of each to its second. The binding energy is against the layers alone on the same lattice, per area of one interface, and a spacing is between the facing planes of atoms. The potential's step is the electrostatic potential in the vacuum above less that below, and so is positive where the dipole points up. An electron's vacuum level is that much higher below than above. The polarisation is the dipole per area, which is ε₀ times the step. The moved electrons are those that cross the middle of a gap as the layers are put together.", "known_errors": ["Against measurements, r²SCAN+rVV10's mean absolute error, as a share of their mean, is 16% for the steps of BN's and four dichalcogenides' parallel stacks of 2 to 6 layers (chiefly Wang et al., arXiv:2108.07659, and Cao et al., arXiv:2407.20303; 14 values, mostly too low; 18% in changes between like cases, with 13 of 16 the right way; mark met); 0.3% for hexagonal layers' lattice constants, against their bulk crystals' (11 values, mostly too high; 2.2% in changes between like cases, with 53 of 53 the right way; mark met); 1.6% for the distances between layers' middles, against their bulk crystals' (13 values, mostly too high; 3.4% in changes between like cases, with 67 of 67 the right way; mark met). The marks are our own, and were set beforehand.", "r²SCAN+rVV10's steps are 10% off measured ones in bilayers and 20% in thicker stacks, for BN and dichalcogenides. It puts MoS₂'s above those of WS₂, MoSe₂ and WSe₂, where the one study of all four puts it lowest.", "The LDA has no long-range dispersion. Its binding energies in an early sample of bilayers differ from r²SCAN+rVV10's by 34% (144 cases, mostly below, and 50% at worst).", "Band edges and gaps weren't checked against measurements. These methods' gaps, HSE06's included, are usually under a free layer's quasiparticle gap."], "layers": [{"layer": "WSe₂", "structure": "trigonal prismatic (H)", "r²SCAN+rVV10": {"own_lattice_constant_A": 3.303, "strain_percent": 0.0, "size_of_its_own_step_V": 0.0}}], "each_layer_against_the_one_below": ["parallel", "parallel", "parallel", "antiparallel"], "lattice_constant_A": {"r²SCAN+rVV10": 3.303, "rev-vdW-DF2": 3.299, "optB86b-vdW": 3.297, "LDA": 3.252}, "binding_energy_meV_per_A2": {"r²SCAN+rVV10": 22.05, "LDA": 12.69}, "spacings_from_the_bottom_A": {"r²SCAN+rVV10": [3.279, 3.271, 3.273, 3.266], "rev-vdW-DF2": [3.184, 3.185, 3.186, 3.177], "optB86b-vdW": [3.197, 3.197, 3.198, 3.188], "LDA": [3.08, 3.087, 3.089, 3.065]}, "potential's_step_mV": {"r²SCAN+rVV10": -48.0, "rev-vdW-DF2": -53.4, "optB86b-vdW": -50.9, "LDA": -66.7, "HSE06-D3(BJ)": -45.3}, "methods_agree_on_its_sign": "yes", "polarisation_pC_per_m": {"r²SCAN+rVV10": -0.425, "rev-vdW-DF2": -0.473, "optB86b-vdW": -0.451, "LDA": -0.591, "HSE06-D3(BJ)": -0.401}, "rise_of_the_mean_potential_at_the_atoms_from_each_layer_to_the_next_mV": {"r²SCAN+rVV10": [-40.1, -47.1, 46.4, -6.8], "rev-vdW-DF2": [-42.6, -51.4, 50.4, -9.2], "rev-vdW-DF2 with spin–orbit coupling": [-42.3, -50.7, 49.4, -8.8], "optB86b-vdW": [-41.1, -49.0, 48.0, -8.2], "LDA": [-52.2, -63.0, 61.7, -12.1], "HSE06": [-37.1, -44.5, 43.8, -7.2]}, "electrons_moved_up_across_each_gap_1e12_per_cm2": {"r²SCAN+rVV10": [1.34, 1.45, -1.46, 0.11]}, "gap_eV": {"r²SCAN+rVV10": 1.241, "rev-vdW-DF2": 1.049, "rev-vdW-DF2 with spin–orbit coupling": 0.908, "optB86b-vdW": 1.074, "LDA": 0.964, "HSE06": 1.635}, "valence_and_conduction_edges_against_the_vacuum_above_eV": {"r²SCAN+rVV10": [-5.047, -3.807], "rev-vdW-DF2": [-5.066, -4.017], "rev-vdW-DF2 with spin–orbit coupling": [-5.012, -4.104], "optB86b-vdW": [-5.03, -3.956], "LDA": [-5.04, -4.076], "HSE06": [-5.224, -3.589]}, "their_places": {"r²SCAN+rVV10": ["Γ, with 4%, 24%, 43%, 25% and 4% on the layers from the bottom", "0.53 of the way from Γ to K, with 11%, 22%, 23%, 29% and 14% on the layers from the bottom"], "rev-vdW-DF2 with spin–orbit coupling": ["Γ, with 3%, 24%, 44%, 25% and 4% on the layers from the bottom", "0.56 of the way from Γ to K, with 19%, 29%, 24%, 23% and 5% on the layers from the bottom"], "HSE06": ["Γ, with 4%, 24%, 42%, 25% and 5% on the layers from the bottom", "0.53 of the way from Γ to K, with 11%, 22%, 24%, 29% and 14% on the layers from the bottom"]}, "r²SCAN+rVV10_structure": {"cell_A": [[2.8606, -1.6516, 0.0], [2.8606, 1.6516, 0.0], [0.0, 0.0, 44.0]], "fractional_positions": {"Se": "0.0000 0.0000 0.1617; 0.0000 0.0000 0.2375; 0.3333 0.3333 0.3120; 0.3333 0.3333 0.3878; 0.6667 0.6667 0.4621; 0.6667 0.6667 0.5379; 0.3333 0.3333 0.6123; 0.3333 0.3333 0.6881; 0.6667 0.6667 0.7624; 0.6667 0.6667 0.8382", "W": "0.3333 0.3333 0.1996; 0.6667 0.6667 0.3499; 0.0000 0.0000 0.5000; 0.6667 0.6667 0.6502; 0.3333 0.3333 0.8003"}}, "run_times": ["r²SCAN+rVV10 relaxation in VASP, 3 runs (3 atoms): 64 to 112 s each on 8 vCPUs (AMD EPYC).", "r²SCAN+rVV10 relaxation in VASP (15 atoms): 709 s on 16 vCPUs (Intel Xeon).", "r²SCAN+rVV10 single point and bands in VASP (15 atoms): 310 s on 32 vCPUs (AMD EPYC).", "rev-vdW-DF2 relaxation in VASP, 2 runs (3 atoms): 71 to 74 s each on 8 vCPUs (AMD EPYC).", "rev-vdW-DF2 relaxation in VASP (15 atoms): 427 s on 16 vCPUs (AMD EPYC).", "rev-vdW-DF2 single point and bands in VASP (15 atoms): 229 s on 16 vCPUs (AMD EPYC).", "rev-vdW-DF2 single point and bands with spin–orbit coupling in VASP (15 atoms): 940 s on 32 vCPUs (AMD EPYC).", "optB86b-vdW relaxation in VASP, 2 runs (3 atoms): 71 to 81 s each on 8 vCPUs (AMD EPYC, Intel Xeon).", "optB86b-vdW relaxation in VASP (15 atoms): 546 s on 16 vCPUs (Intel Xeon).", "optB86b-vdW single point and bands in VASP (15 atoms): 221 s on 16 vCPUs (AMD EPYC).", "LDA relaxation in VASP, 2 runs (3 atoms): 26 to 29 s each on 8 vCPUs (AMD EPYC).", "LDA relaxation in VASP (15 atoms): 498 s on 16 vCPUs (AMD EPYC).", "LDA single point and bands in VASP (15 atoms): 148 s on 16 vCPUs (AMD EPYC).", "r²SCAN+rVV10 single points with spin in VASP (15 atoms): 1,407 s on 16 vCPUs (AMD EPYC).", "r²SCAN+rVV10 single points of the layers, together and alone, in VASP (15 atoms): 514 s on 16 vCPUs (AMD EPYC).", "HSE06-D3(BJ) single point in VASP (15 atoms): 900 s on 32 vCPUs (AMD EPYC)."]}